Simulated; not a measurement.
{"formula": "SeO2", "space_group": "P2_12_12_1", "property": "surface energy and band edges", "of": {"face": "(0 0 1)", "termination": "O, with Se at 1.48 Å beneath it as cut"}, "method": {"name": "r²SCAN+rVV10 on a slab, with HSE06 for the band edges that are marked so", "program": "dft", "known_error": "In our tests on ten faces, ionisation energies were on average 0.4 eV off in HSE06 and 0.8 in r²SCAN, and up to 1.1 and 1.7 too low (MgO), and seven faces' affinities 0.3 and 0.4 eV off on average, and up to 0.9 and 1.2; the surface energy is untested."}, "notes": ["Layers, chains or molecules can stay where the learned potential left them, with forces under the limit, so the outer atoms' moves are unsure.", "The cut isn't flat, but goes round some atoms.", "The cut breaks no bond between nearest neighbours.", "The slab is bare and stoichiometric. A learned potential (PET-OMat) chose its cut and starting positions, from which r²SCAN+rVV10 relaxed it, with its middle held. A reconstruction may have been missed.", "The remaining notes are on the crystal's structure and ground state.", "The gap in r²SCAN+rVV10 is typically 20 to 30% too narrow, by our tests."], "caution": "The crystal's structure or ground state is in some doubt; see the notes after the results.", "structure": {"cell": {"a": 4.285, "b": 4.993, "c": 8.026}, "sites": [["Se", "4a", 0.1718, 0.0676, 0.4024], ["O", "4a", 0.1959, 0.1971, 0.2174], ["O", "4a", 0.2203, 0.6386, 0.0334]], "relaxed_in": "r²SCAN+rVV10", "starting_structure": "a calculated one from the Alexandria database", "slab": {"atoms": 36, "thickness_A": 24.1, "surface_cell": {"a": 4.28, "b": 4.99, "gamma": 90.0}}}, "values": {"surface_energy_J_per_m2": 0.46, "ionisation_energy_eV": 8.61, "electron_affinity_eV": 4.8, "ionisation_energy_hse06_eV": 9.28, "electron_affinity_hse06_eV": 4.48, "gap_at_face_eV": 3.81, "tensile_surface_stress_averaged_over_directions_N_per_m": -0.3, "outer_atoms_move_out_from_slab_middle_A": {"O": -0.05}}, "ground_state": {"method": "r²SCAN+rVV10", "program": "dft", "energy_above_hull_meV_per_atom": 20, "magnetic_order": "none"}, "notes_on_the_results": {"notes": ["Another cut of this face gives 0.51 J/m².", "The remaining notes are on the crystal's structure and ground state.", "The crystal lies 20 meV per atom above another structure of this formula, a measured one (COD 9008418) in space group P4_2/mbc."]}, "run_times": {"this_property": ["The learned potential PET-OMat, first guess at the structure, which DFT may not use (12 atoms): 9 s on 4 vCPUs (AMD EPYC).", "The learned potential PET-OMat, screening and relaxations of candidate slabs, 3 runs (at most 128 atoms): from 72 s (1 face) to 15 min (12 faces) on 16 vCPUs (AMD EPYC), summing to 17 min.", "r²SCAN+rVV10 relaxation in a fixed cell, 8 runs (cell with vacuum): from 20 s (24 atoms, 16 k-points, 8 steps) to 35 s (36 atoms, 16 k-points, 7 steps) on 16 vCPUs, summing to 3.5 min.", "r²SCAN+rVV10 single point, 8 runs (cell with vacuum): from 9 s (24 atoms, 25 k-points) to 32 s (60 atoms, 15 k-points) on 16 vCPUs, summing to 2.3 min.", "r²SCAN+rVV10 single point, 7 runs: from 7 s (12 atoms, 90 k-points) to 34 s (36 atoms, 6 k-points, cell with vacuum) on 4 vCPUs, summing to 2.0 min.", "r²SCAN+rVV10 single point with band energies, 4 runs (cell with vacuum): from 31 s (36 atoms, 25 k-points, bands at 33 k-points) to 54 s (60 atoms, 15 k-points, bands at 26 k-points) on 16 vCPUs (AMD EPYC), summing to 2.8 min.", "r²SCAN+rVV10 single point with band energies, 2 runs (12 atoms, bands at 1 k-point): 5 s (32 k-points) and 6 s (75 k-points) on 4 vCPUs (Intel Xeon).", "HSE06 single point with band energies (12 atoms, 32 k-points, bands at 6 k-points): 25 s on 16 vCPUs (AMD EPYC).", "HSE06 single point, 4 runs (cell with vacuum): from 20 s (24 atoms, 9 k-points) to 67 s (36 atoms, 6 k-points) on 16 vCPUs, summing to 2.8 min.", "Together these used 8.0 vCPU-hours.", "These runs were for 4 cuts of its faces together."]}}